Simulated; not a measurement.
{"material": "amorphous SiO₂/largely crystalline HfO₂ with an oxide layer of 50% Ge and 50% Ti", "family": "dipole layers between amorphous silica and largely crystalline hafnia", "design": {"dopant": "Ge", "codopant": "Ti", "share": 50}, "added_cations_1e14_per_cm2": {"Ge": 3.63, "Ti": 3.63}, "method": "Learned potentials made this structure. NEP89 quenched the two films, and PET-MAD relaxed them, and then, with every mass set to 25 u, melted the middle of the stack at 5000 K, held it at 3200 K for 4.5 ps, cooled it to 1400 K in 9 ps and then to 100 K, and relaxed it. r²SCAN at 500 eV (PAW, Γ point, dipole correction) then relaxed it for up to 12 steps, towards 0.12 eV/Å. Atoms tagged 0 stayed where the potentials put them, and those tagged 2 moved as one body. The undoped stacks' and crystalline oxides' values were calculated beforehand in the DFT code, with the same PAW files. A threshold shift is the vacuum step of a blank, which is the same stack with a layer of HfO₂, less this stack's.", "check_against_measurements": "This method missed its check: for six elements, differences between mean shifts were 0.32 V off, where 0.25 was allowed and predicting no change gives 0.44. That supports a large change's direction, and not its size. The other quantities are unchecked. No measured shift was compared for Ge. Measured with Ti alone, in other stacks: about +0.25 V for 1 nm of its oxide (Maeng et al., Applied Physics Letters 96, 082905, 2010).", "limits": "There is no silicon channel, gate metal or fixed charge, and the layer was put at the interface by hand. The potentials have no explicit long-range electrostatics. PET-MAD's energies favour large dipoles more than r²SCAN's do, so it probably exaggerates differences between layers. The slab's free faces can set its gap. The melt's height is fixed by an assumed volume for each oxide, which the added thickness mostly repeats.", "note": "This is one small glass. Its step scatters from glass to glass by 0.6 to 1.2 V, depending on the layer, so only the mean of many is a prediction. A state's shares are as the DFT code divides it among the atoms, and another division would give other shares.", "zero_of_the_shifts": "The blank only adds HfO₂ to HfO₂, which should shift nothing, yet its vacuum step lies 0.26 ± 0.05 V from that of the stack with no layer, for an unknown cause. So the zero of these shifts is unsure by about that much, and those from the blank were mostly more negative than the measured ones. This layer's mean shift is negative from the blank and positive from the stack with no layer, so the calculation doesn't show which way it moves a threshold.", "threshold_shift_of_all_cells_V": {"mean": -0.12, "standard_error": 0.07, "cells": 124, "mean_from_the_stack_with_no_layer": 0.134}, "r2SCAN": {"vacuum_step_hafnia_less_silica_eV": -1.385, "slab_gap_eV": 3.102, "highest_filled_state_shares": {"Si": 0.0, "O": 0.95, "Hf": 0.04, "Ge": 0.0, "Ti": 0.0}, "lowest_empty_state_shares": {"Si": 0.0, "O": 0.2, "Hf": 0.03, "Ge": 0.01, "Ti": 0.75}, "threshold_shift_V": -0.448, "largest_force_left_eV_per_angstrom": 0.11, "dopants": {"Ge": {"effective_coordination_number": 4.19, "oxygen_bond_angstrom": 1.773, "share_of_its_oxygens_on_Si": 0.5, "share_of_its_oxygens_on_Hf": 0.38}, "Ti": {"effective_coordination_number": 4.63, "oxygen_bond_angstrom": 1.907, "share_of_its_oxygens_on_Si": 0.06, "share_of_its_oxygens_on_Hf": 0.76}}, "Si_O_Si_bridges": 41, "oxygens_on_one_Si": 14, "O_O_bonds": 0}, "structure_from_the_learned_potentials": {"cell_angstrom": [10.5, 10.5, 29.0], "elements": "Si O O O O Si O Si O O O O O O O O Si O O O O Si Si O Si Si Si Si O O O O O O O O O Si O O O Si Si O O O Si O Si Si Si Si O O Si O O O O O O O Si Si O O Si Si O Si O O Hf O O O Hf O O Hf O Hf Hf Hf O O O Hf Hf Hf O O O O O O O O O O O Hf O Hf Hf O O O Hf Hf O Hf O Hf O O O O O Hf Hf O O O O O Hf O O O O Hf Hf O Hf O O O O O O O Hf Hf Ge O O O O O Ti O O O O Ti Ti O O Ge Ge O O O Ge O Ti O", "tags": "111110011001101000000000011101110111111111001001100110110110101100000001212111111121211212121212122122221121111111212222212221112212211122221222111111111111111111111111", "positions_angstrom": [[1.379, 9.478, 11.36], [6.479, 4.451, 11.698], [0.515, 6.14, 20.165], [1.172, 8.017, 10.708], [4.147, 0.03, 10.478], [8.188, 0.898, 6.862], [1.486, 5.811, 5.214], [4.573, 0.909, 11.756], [5.622, 7.934, 17.691], [5.612, 6.841, 7.21], [10.018, 4.666, 8.473], [8.158, 3.272, 9.933], [9.81, 1.742, 14.292], [2.063, 1.444, 7.834], [8.792, 8.944, 10.382], [3.98, 1.221, 5.885], [5.26, 0.381, 6.456], [0.76, 6.857, 7.529], [5.217, 0.581, 8.056], [10.128, 4.132, 5.966], [8.543, 2.496, 7.189], [6.962, 6.324, 8.009], [1.515, 7.2, 6.123], [6.756, 0.891, 6.05], [4.861, 9.972, 9.164], [1.526, 6.542, 11.251], [9.269, 2.173, 10.428], [8.956, 9.953, 11.643], [9.312, 0.175, 5.888], [5.693, 2.959, 16.381], [8.761, 5.47, 11.228], [8.448, 6.668, 13.546], [3.102, 7.544, 6.336], [0.013, 9.947, 12.108], [5.639, 2.055, 11.295], [3.67, 4.701, 15.784], [6.267, 9.401, 9.757], [9.224, 2.778, 13.233], [1.578, 10.473, 10.083], [10.336, 1.724, 9.283], [6.72, 5.512, 9.392], [6.214, 3.055, 12.443], [1.259, 4.335, 5.927], [4.125, 8.691, 8.471], [1.519, 5.64, 9.88], [7.865, 5.227, 7.143], [2.407, 1.551, 6.203], [10.245, 9.711, 16.272], [2.133, 4.26, 15.411], [0.943, 5.465, 8.35], [9.067, 4.085, 7.222], [7.744, 9.143, 9.166], [5.265, 0.311, 13.083], [0.387, 9.993, 7.753], [9.41, 5.656, 12.7], [2.228, 3.647, 13.91], [1.448, 0.438, 5.507], [8.5, 0.871, 10.989], [5.083, 3.289, 13.58], [7.754, 7.709, 8.442], [9.967, 2.773, 11.778], [8.077, 10.421, 8.208], [7.541, 4.685, 10.509], [5.24, 4.548, 16.172], [0.643, 8.482, 5.57], [5.111, 9.277, 6.131], [0.287, 9.986, 6.13], [4.492, 8.036, 7.014], [2.027, 2.975, 5.47], [0.948, 0.635, 8.754], [1.867, 4.512, 7.43], [7.608, 2.55, 13.115], [8.288, 9.78, 22.248], [8.464, 2.64, 20.034], [4.408, 9.773, 23.734], [8.451, 0.833, 18.091], [7.356, 2.648, 18.246], [5.998, 1.019, 17.797], [3.575, 1.406, 17.9], [1.726, 6.293, 18.671], [8.63, 9.74, 20.21], [4.533, 8.096, 19.6], [0.454, 1.018, 23.345], [6.463, 9.56, 14.048], [7.173, 1.031, 21.965], [5.764, 6.339, 19.878], [3.312, 7.75, 14.868], [5.705, 1.026, 23.358], [7.136, 6.426, 18.456], [3.046, 6.264, 22.254], [3.252, 6.323, 20.149], [1.599, 9.766, 23.772], [8.518, 6.431, 20.069], [4.408, 6.268, 23.736], [3.189, 7.653, 18.025], [1.6, 6.263, 23.773], [9.439, 4.343, 13.734], [6.853, 6.28, 23.786], [1.603, 2.765, 23.772], [3.418, 9.821, 20.095], [4.458, 4.523, 21.77], [0.456, 8.017, 23.349], [4.454, 1.021, 21.773], [0.455, 4.516, 23.348], [1.951, 2.647, 18.354], [2.946, 6.615, 12.089], [4.411, 2.775, 23.727], [5.496, 5.113, 17.693], [9.848, 0.949, 19.632], [9.365, 0.979, 16.072], [0.173, 4.955, 17.948], [4.676, 0.947, 19.645], [5.754, 2.9, 19.497], [9.689, 4.574, 19.717], [9.701, 1.03, 21.761], [3.281, 2.681, 20.106], [9.705, 8.025, 21.765], [4.458, 8.016, 21.776], [9.658, 9.78, 23.719], [5.705, 4.526, 23.36], [8.291, 6.279, 22.254], [0.595, 1.033, 17.879], [7.176, 8.028, 21.968], [6.854, 2.777, 23.78], [6.851, 9.777, 23.778], [2.504, 9.679, 16.68], [4.498, 4.569, 19.606], [5.862, 9.73, 19.429], [1.927, 1.016, 21.957], [9.659, 6.274, 23.727], [8.203, 8.2, 18.258], [8.289, 2.78, 22.25], [3.044, 9.767, 22.255], [1.505, 3.161, 16.439], [6.878, 9.59, 17.477], [5.271, 8.163, 13.144], [9.703, 4.528, 21.764], [1.932, 8.015, 21.964], [7.176, 4.533, 21.97], [1.928, 4.516, 21.959], [0.45, 2.843, 19.693], [9.661, 2.776, 23.721], [5.707, 8.023, 23.363], [3.044, 2.768, 22.25], [4.726, 1.329, 16.49], [8.615, 5.919, 16.301], [0.957, 5.38, 15.462], [5.104, 9.991, 16.052], [7.586, 0.141, 15.685], [7.984, 4.576, 18.503], [3.805, 8.516, 16.424], [2.585, 9.335, 12.47], [3.582, 1.562, 15.187], [0.42, 6.11, 12.374], [8.004, 9.615, 12.881], [9.633, 8.214, 19.694], [9.948, 4.623, 16.312], [2.834, 4.526, 18.394], [7.02, 8.106, 15.471], [3.552, 7.956, 13.093], [3.517, 2.504, 13.718], [6.19, 5.377, 15.14], [3.192, 1.64, 12.255], [0.394, 7.79, 18.117], [7.539, 6.515, 15.03], [0.437, 9.685, 19.545], [0.916, 9.568, 17.59], [8.987, 3.006, 16.652]]}, "structure_after_r2SCAN": {"cell_angstrom": [10.5, 10.5, 29.0], "elements": "Si O O O O Si O Si O O O O O O O O Si O O O O Si Si O Si Si Si Si O O O O O O O O O Si O O O Si Si O O O Si O Si Si Si Si O O Si O O O O O O O Si Si O O Si Si O Si O O Hf O O O Hf O O Hf O Hf Hf Hf O O O Hf Hf Hf O O O O O O O O O O O Hf O Hf Hf O O O Hf Hf O Hf O Hf O O O O O Hf Hf O O O O O Hf O O O O Hf Hf O Hf O O O O O O O Hf Hf Ge O O O O O Ti O O O O Ti Ti O O Ge Ge O O O Ge O Ti O", "tags": "111110011001101000000000011101110111111111001001100110110110101100000001212111111121211212121212122122221121111111212222212221112212211122221222111111111111111111111111", "positions_angstrom": [[1.256, 9.513, 11.351], [6.385, 4.527, 11.635], [0.033, 6.32, 19.89], [1.028, 8.055, 10.7], [4.074, 0.033, 10.422], [8.188, 0.898, 6.862], [1.486, 5.811, 5.214], [4.381, 1.029, 11.629], [5.147, 8.156, 17.456], [5.612, 6.841, 7.21], [10.018, 4.666, 8.473], [8.063, 3.294, 9.841], [9.576, 1.845, 14.179], [2.063, 1.444, 7.834], [8.755, 8.967, 10.391], [3.98, 1.221, 5.885], [5.26, 0.381, 6.456], [0.76, 6.857, 7.529], [5.217, 0.581, 8.056], [10.128, 4.132, 5.966], [8.543, 2.496, 7.189], [6.962, 6.324, 8.009], [1.515, 7.2, 6.123], [6.756, 0.891, 6.05], [4.861, 9.972, 9.164], [1.391, 6.58, 11.231], [9.191, 2.209, 10.351], [8.862, 10.022, 11.614], [9.312, 0.175, 5.888], [5.288, 3.148, 16.138], [8.665, 5.515, 11.109], [8.205, 6.787, 13.361], [3.102, 7.544, 6.336], [-0.091, 10.026, 12.101], [5.455, 2.162, 11.159], [3.291, 4.856, 15.48], [6.258, 9.409, 9.768], [8.978, 2.876, 13.131], [1.534, 10.488, 10.089], [10.31, 1.731, 9.267], [6.61, 5.513, 9.344], [5.992, 3.145, 12.336], [1.259, 4.335, 5.927], [4.125, 8.691, 8.471], [1.469, 5.66, 9.885], [7.865, 5.227, 7.143], [2.407, 1.551, 6.203], [9.83, 9.818, 16.056], [1.753, 4.442, 15.11], [0.943, 5.465, 8.35], [9.067, 4.085, 7.222], [7.728, 9.146, 9.158], [5.033, 0.481, 12.993], [0.387, 9.993, 7.753], [9.223, 5.762, 12.601], [1.876, 3.827, 13.603], [1.448, 0.438, 5.507], [8.408, 0.919, 10.92], [4.78, 3.436, 13.376], [7.754, 7.709, 8.442], [9.79, 2.87, 11.719], [8.077, 10.421, 8.208], [7.448, 4.696, 10.439], [4.851, 4.734, 15.889], [0.643, 8.482, 5.57], [5.111, 9.277, 6.131], [0.287, 9.986, 6.13], [4.492, 8.036, 7.014], [2.027, 2.975, 5.47], [0.948, 0.635, 8.754], [1.867, 4.512, 7.43], [7.364, 2.61, 13.041], [7.783, 9.98, 21.968], [7.985, 2.841, 19.769], [3.902, 9.973, 23.454], [7.993, 1.025, 17.868], [6.895, 2.849, 17.986], [5.546, 1.232, 17.579], [3.116, 1.621, 17.614], [1.256, 6.471, 18.405], [8.16, 9.939, 19.931], [4.044, 8.306, 19.353], [-0.052, 1.219, 23.065], [6.261, 9.725, 13.896], [6.668, 1.231, 21.684], [5.277, 6.538, 19.61], [3.111, 7.8, 14.734], [5.199, 1.226, 23.078], [6.662, 6.62, 18.197], [2.54, 6.464, 21.974], [2.759, 6.518, 19.875], [1.093, 9.966, 23.492], [8.03, 6.621, 19.798], [3.902, 6.468, 23.455], [2.698, 7.877, 17.798], [1.094, 6.464, 23.492], [9.164, 4.447, 13.649], [6.347, 6.48, 23.506], [1.097, 2.965, 23.491], [2.921, 10.033, 19.81], [3.952, 4.724, 21.49], [-0.05, 8.217, 23.069], [3.948, 1.221, 21.493], [-0.051, 4.716, 23.068], [1.484, 2.854, 18.06], [2.813, 6.642, 12.05], [3.905, 2.976, 23.447], [5.041, 5.333, 17.405], [9.394, 1.137, 19.378], [9.026, 1.131, 15.932], [-0.258, 5.105, 17.684], [4.188, 1.164, 19.38], [5.273, 3.12, 19.236], [9.212, 4.762, 19.435], [9.195, 1.231, 21.481], [2.777, 2.868, 19.819], [9.199, 8.225, 21.485], [3.952, 8.216, 21.496], [9.152, 9.98, 23.439], [5.199, 4.726, 23.08], [7.785, 6.48, 21.974], [0.139, 1.207, 17.582], [6.67, 8.228, 21.688], [6.348, 2.977, 23.5], [6.345, 9.977, 23.497], [2.09, 9.86, 16.367], [4.034, 4.78, 19.326], [5.375, 9.938, 19.196], [1.421, 1.216, 21.677], [9.153, 6.474, 23.447], [7.748, 8.38, 18.006], [7.783, 2.98, 21.969], [2.538, 9.967, 21.975], [1.087, 3.346, 16.125], [6.44, 9.811, 17.29], [5.129, 8.267, 12.995], [9.197, 4.728, 21.484], [1.426, 8.215, 21.684], [6.67, 4.733, 21.689], [1.422, 4.716, 21.678], [-0.029, 3.023, 19.4], [9.156, 2.976, 23.441], [5.201, 8.224, 23.082], [2.538, 2.968, 21.97], [4.3, 1.518, 16.23], [8.234, 6.037, 16.062], [0.612, 5.59, 15.23], [4.713, 10.192, 15.849], [7.221, 0.309, 15.514], [7.5, 4.776, 18.24], [3.443, 8.71, 16.233], [2.468, 9.395, 12.432], [3.179, 1.754, 14.92], [0.252, 6.18, 12.337], [7.862, 9.729, 12.821], [9.164, 8.399, 19.419], [9.576, 4.762, 16.017], [2.389, 4.72, 18.099], [6.691, 8.238, 15.303], [3.428, 8.006, 12.988], [3.184, 2.69, 13.452], [5.836, 5.536, 14.866], [2.966, 1.76, 12.01], [-0.073, 7.965, 17.887], [7.194, 6.668, 14.786], [-0.028, 9.885, 19.274], [0.53, 9.712, 17.333], [8.594, 3.179, 16.441]]}, "run_times": ["melt and quench of 2 cells with the learned potential PET-MAD, 64 runs (168 atoms): 2,103 to 5,665 s each on 4 vCPUs (AMD EPYC, Intel Xeon).", "r²SCAN relaxation, 126 runs (168 atoms): 106 to 608 s each on 16 vCPUs (AMD EPYC, Intel Xeon).", "HSE06 single point, 4 runs (168 atoms): 455 to 755 s each on 16 vCPUs (AMD EPYC)."]}